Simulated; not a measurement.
{"formula": "TlCoPuS3", "space_group": "P2_1/m", "property": "relaxed structure and formation energy", "method": {"name": "r²SCAN", "program": "dft", "known_error": "On compounds of Pa to Cm in our tests, with or without rVV10, it missed over 50 measured formation enthalpies by 0.07 to 0.08 eV per atom and 147 volumes by 2.2% on average."}, "notes": ["A learned potential took the relaxation's first steps, and DFT finished it. No distortion of lower symmetry was looked for, except any that an order of spins or orbitals brings, so the crystal may be unstable against one.", "The values with spin–orbit coupling rest on a further run, with no atom moved and the spins started along c. All the others leave it out. With Pa to Cm we haven't tested the coupling's effect on the formation energy against measurement, and it can differ much between functionals and between programs.", "The hull is built from a list of measured and predicted phases of these elements, in the same method. Most of those were relaxed by a learned potential and then loosely by DFT, which in a few left the potential's cell as it was.", "In our tests the cohesive energies of 22 transition metals missed by 0.4 eV per atom on average, and a compound carries its elements' errors in proportion.", "In our tests the cohesive energies of Th to Cm missed by up to 1 eV per atom.", "Without spin–orbit coupling, which lowers free atoms of Tl, Pb, Bi and Po, the cohesive energy is too high.", "The density takes Pu's mass number as 244.", "A label such as S1 counts that element's sites, in the structure's order.", "Our list of phases has no other structure of this formula, so none was compared.", "A partly filled 5f shell has several states in r²SCAN, and a calculation can end in one that is up to 0.1 eV per atom above the lowest, with another gap and another ranking of the magnetic orders.", "The moments on plutonium are the spins alone, without the orbital moment, which opposes the spin and is usually as large or larger. The real moments on plutonium, and their order, may be quite different, or they may vanish. With five 5f electrons plutonium's real moment is about 1 μB at most, and with six it is zero, so a larger spin here doesn't mean a larger real moment.", "Plutonium has no stable isotope, so this crystal is radioactive.", "r²SCAN can choose the wrong magnetic order, or give one to a crystal that really has none."], "structure": {"cell": {"a": 8.779, "b": 4.002, "c": 9.102, "beta": 107.24}, "sites": [["Tl", "2e", 0.1929, 0.25, 0.2136], ["Co", "2e", 0.0857, 0.25, 0.5815], ["Pu", "2e", 0.6753, 0.25, 0.159], ["S", "2e", 0.1176, 0.25, 0.8486], ["S", "2e", 0.5425, 0.25, 0.8432], ["S", "2e", 0.8163, 0.25, 0.4742]], "relaxed_in": "r²SCAN", "before_relaxation": {"source": "a calculated one from the Alexandria database", "space_group": "P2_1/m", "cell": {"a": 8.893, "b": 3.897, "c": 9.026, "beta": 108.05}, "sites": [["Tl", "2e", 0.1945, 0.25, 0.2206], ["Co", "2e", 0.0801, 0.25, 0.5833], ["Pu", "2e", 0.6755, 0.25, 0.1599], ["S", "2e", 0.1203, 0.25, 0.8456], ["S", "2e", 0.5389, 0.25, 0.8434], ["S", "2e", 0.8224, 0.25, 0.4733]]}}, "values": {"formation_energy_eV_per_atom": -1.146, "energy_above_hull_meV_per_atom": 55, "cohesive_energy_eV_per_atom": 4.3, "band_gap_eV": 0.08, "gap_is_direct": false, "least_direct_gap_eV": 0.12, "density_g_per_cm3": 6.56, "volume_Å3_per_atom": 25.45, "magnetic_order": "antiferromagnetic", "kind_of_order_is_decided_in_this_method": true, "net_moment_μB_per_formula_unit": 0.0, "formation_energy_with_spin_orbit_eV_per_atom": -1.12, "band_gap_with_spin_orbit_eV": 0.09, "dimensions_of_bonding": 3, "is_polar": false, "nearest_neighbours_Å": {"Co–S": 2.28, "Pu–S": 2.72, "Tl–S": 3.19}, "neighbours": {"Tl": "7 S at 3.19 to 3.50 Å", "Co": "4 S (1 at 2.28, 2 at 2.29 and 1 at 2.36 Å) and 2 Co at 2.67 Å [CoS₄ tetrahedron, angles 103 to 122°]", "Pu": "6 S (2 at 2.72, 3 at 2.76 and 1 at 2.77 Å) [PuS₆ octahedron, angles 85 to 96°]", "S1": "1 Co at 2.36 Å, 2 Pu at 2.72 Å and 3 Tl (1 at 3.19 and 2 at 3.29 Å)", "S2": "3 Pu at 2.76 Å and 2 Tl at 3.22 Å", "S3": "3 Co (1 at 2.28 and 2 at 2.29 Å), 1 Pu at 2.77 Å and 2 Tl at 3.50 Å"}, "shortest_distances_of_other_pairs_Å": {"Co–Pu": 3.32, "Tl–Co": 3.74}, "lowest_mixture_of_other_formulas": [{"formula": "TlPuS2", "space_group": "R-3m", "share_of_atoms": 0.667, "formation_energy_eV_per_atom": -1.547, "structure_is_from": "Alexandria"}, {"formula": "CoS", "space_group": "F-43m", "share_of_atoms": 0.333, "formation_energy_eV_per_atom": -0.51, "structure_is_from": "our own calculations"}], "energy_above_that_mixture_meV_per_atom": 55}, "notes_on_the_results": {"notes": ["Through its 7 S, Tl shares faces with 2 Tl, edges with 2 Tl, 3 Co and 4 Pu, and corners with 3 Co and 6 Pu. Through its 4 S, Co shares edges with 3 Tl, 2 Co and 2 Pu, and corners with 3 Tl, 2 Co (Co–S–Co 122°) and 1 Pu. Through its 6 S, Pu shares edges with 4 Tl, 2 Co and 4 Pu, and corners with 6 Tl and 1 Co.", "The formation energy is relative to hcp Tl, ferromagnetic fcc Co (lower in r²SCAN than its usual form), distorted δ-Pu (not its usual form, antiferromagnetic in r²SCAN, unlike the real metal) and orthorhombic S₈.", "In its magnetic order, a distortion strains the crystal by up to 0.4% and shifts atoms by up to 0.02 Å, which is averaged out in the structure that is given. Before that averaging, Pu has 6 S at 2.71 to 2.78 Å.", "Its gap is called direct or indirect in the zone of the magnetic cell, which is twice as large as the crystal's primitive cell and folds its bands. r²SCAN puts the filled 5f levels of plutonium too high and the empty ones too low, so the real gap may be much wider than r²SCAN's.", "Spin–orbit coupling changes the gap by at most a third, and on average narrows the direct gaps by under a third of the least one, so the bands are taken not to be inverted by it."]}, "run_times": {"relaxation_and_ground_state": ["The learned potential PET-OMat, first guess at the structure, which DFT may not use (12 atoms): 12 s on 4 vCPUs (AMD EPYC).", "r²SCAN single point (12 atoms, 36 k-points, spin-polarised): 2.8 min on 4 vCPUs (Intel Xeon).", "r²SCAN single point, 30 runs (spin-polarised, light settings): from 92 s (12 atoms, 150 k-points) to 21 min (24 atoms, 75 k-points) on 16 vCPUs, summing to 3.5 h.", "r²SCAN single point, 5 runs (24 atoms, spin-polarised, light settings): from 9.8 min to 21 min (both of those: 100 k-points) on 32 vCPUs (Intel Xeon), summing to 65 min.", "r²SCAN relaxation, 9 runs (spin-polarised): from 5.0 min (12 atoms, 288 k-points, 2 steps) to 57 min (24 atoms, 150 k-points, 6 steps) on 16 vCPUs (Intel Xeon), summing to 3.2 h.", "r²SCAN relaxation, 2 runs (24 atoms, spin-polarised): 21 min (80 k-points, 5 steps) and 32 min (144 k-points, 2 steps) on 32 vCPUs (Intel Xeon).", "r²SCAN relaxation, with its SCF unconverged, 3 runs (spin-polarised): from 3.0 min (12 atoms, 120 k-points) to 15 min (24 atoms, 144 k-points) on 16 vCPUs (Intel Xeon), summing to 24 min.", "r²SCAN single point with band energies, 3 runs (24 atoms, spin-polarised): from 95 s (3×3×3 k-mesh, bands at 12 k-points) to 7.0 min (144 k-points, bands at 143 k-points) on 16 vCPUs (Intel Xeon), summing to 15 min.", "r²SCAN+SOC single point with band energies, 2 runs (24 atoms, 3×3×3 k-mesh): 23 min (bands at 12 k-points) and 93 min (with a search for the band edges over many further k-points) on 16 vCPUs (Intel Xeon).", "Together these used 212 vCPU-hours."]}}